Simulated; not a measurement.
{"subject": "Segregation of S in place of Si to the coincidence interface of B20 CoSi(001) with two sheets of graphene", "series": ["Guests in place of Si at the coincidence interface of B20 CoSi(001) with two sheets of graphene, in which the guest changes", "S in place of Si at the interfaces of CoSi (B20), in which the other material or the faces that meet changes"], "method": "Plane-wave PAW r²SCAN+rVV10, at a cutoff of 510 eV, with no spin–orbit coupling, zero-point energy or entropy. The periodic cell has 156 sites and one guest for every 0.77 nm² of the interface, 8.7 Å from its images. Its size is fixed, and its second interface, whose atoms are held, is 14.8 Å away across the CoSi. The learned potential PET-MAD proposed forms at the interface from 72 starts. r²SCAN+rVV10 relaxed 7 of those forms, mostly the likeliest to be lowest. The perfect crystal, in a cell of 128 sites, was searched likewise. Throughout, the perfect crystal included, the guest replaces one Si atom. It may prefer another sort of site, which isn't compared here. A guest beside a vacancy wasn't tried, and a large one may lie lower there. Nor was it tried on the sites of the C or inside that, where it may lie lower. Relaxations ran to 0.015 eV/Å, looser than the program's default, on 5 k-points with a Gaussian smearing of 0.25 eV. Each energy is a single point on 34 k-points, at a smearing of 0.15 eV, with a search for lower electronic states, extrapolated to no smearing. In those the program solves a few k-points and interpolates to the rest, which isn't its default, and the search's trials take a coarser mesh. The other cells' meshes are about as dense. The other methods are such single points on r²SCAN+rVV10's lowest structures, scaled to their own volume of CoSi: rev-vdW-DF2 (390 eV, lengths × 1.0103) and RPBE+D4 (390 eV, lengths × 0.9977). Neighbours are an element's atoms up to 1.25 times as far as its nearest. A segregation energy is a form's energy less that of the guest's lowest form in the perfect crystal, so a negative one means that the interface binds it. Whether the guest would dissolve or precipitate isn't tested.", "known_errors": "In our tests on 6 cases at interfaces, twice the area moved the lowest segregation energy by 0.04 eV on average (8% of the mean size, and at most 0.11 eV), and the change in the work of separation by 0.07 eV on average (8% of the mean size, and at most 0.18 eV). Harder searches on other potentials found a form over 0.05 eV lower, in the bulk or at the interface, in none of 20 random cases, and on the faces in 4 of 20. None of those tests had a compound wire or SiO2. ", "lab_check": "Too few measurements could be compared to pass or fail our segregation energies at interfaces. Against the only one, a loosely measured enthalpy at Al's interface with Al₂O₃, r²SCAN bound the guest too weakly, by 57% of the measured size.", "clean_interface": {"method": "r²SCAN+rVV10", "surface_cells_of_wire_and_partner": [4, 15], "angle_between_their_shortest_lattice_vectors_deg": 15.0, "wire_strain_percent": 0, "partner_principal_strains_percent": [0.8, -3.0], "wire_thickness_A": 14.8, "partner_thickness_A": 6.5, "wire_atoms_in_a_full_layer": 16, "wire_atoms_added_at_the_interface": 0, "wires_outer_layers": [{"atoms": 16, "spacing_from_the_partners_first_layer_A": 3.54}], "pairs_across_the_interface": {"Co-C": {"shortest_A": 3.15}, "Si-C": {"shortest_A": 3.19}}, "work_of_separation_J_m2": 0.43, "work_of_parting_one_layer_within_the_wire_J_m2": 3.85, "doubts": ["Some of these results are doubtful; see the notes after them."], "found_by": "learned potentials' searches over translations and the number of the wire's formula units, with the lowest forms relaxed in r²SCAN+rVV10. The orientation and termination were chosen, and the interface was kept sharp.", "notes_on_the_results": {"doubts": ["It has an electronic state 0.74 eV a cell below the one in which it was relaxed."]}}, "doubts": ["Some of these results are doubtful; see the notes after them."], "in_the_perfect_crystal": [{"form": "in place of Si", "r²SCAN+rVV10": {"site_without_the_guest": {"neighbours": "7 Co at a mean 2.35 Å and 6 Si at a mean 2.71 Å", "Voronoi_volume_A3": 10.5}, "guest_to_neighbours_A": {"Co": [2.23, 2.23, 2.23, 2.26, 2.37, 2.37, 2.37], "Si": [2.77, 2.77, 2.77, 2.8, 2.8, 2.8]}, "guest_Voronoi_volume_A3": 10.3, "largest_move_of_the_host_A": 0.08, "guest_Bader_charge_e": -0.69}}], "at_the_interface": [{"form": "in place of Si, 1.6 Å from the plane (the roomiest site)", "such_places_per_nm2": 1.31, "r²SCAN+rVV10": {"site_without_the_guest": {"neighbours": "5 Co at a mean 2.33 Å and 3 Si at a mean 2.63 Å", "Voronoi_volume_A3": 14.7}, "guest_to_neighbours_A": {"Co": [2.22, 2.25, 2.29, 2.33, 2.51], "Si": [2.78, 2.8, 2.86]}, "guest_Voronoi_volume_A3": 15.1, "largest_move_of_the_host_A": 0.12, "guest_Bader_charge_e": -0.68, "segregation_energy_eV": -2.37}}, {"form": "in place of Si, 1.6 Å from the plane", "such_places_per_nm2": 1.31, "r²SCAN+rVV10": {"site_without_the_guest": {"neighbours": "5 Co at a mean 2.33 Å and 3 Si at a mean 2.63 Å", "Voronoi_volume_A3": 14.6}, "guest_to_neighbours_A": {"Co": [2.22, 2.24, 2.3, 2.33, 2.52], "Si": [2.78, 2.79, 2.86]}, "guest_Voronoi_volume_A3": 15.2, "largest_move_of_the_host_A": 0.11, "guest_Bader_charge_e": -0.68, "segregation_energy_eV": -2.35}}, {"form": "in place of Si, 1.6 Å from the plane", "such_places_per_nm2": 1.31, "r²SCAN+rVV10": {"site_without_the_guest": {"neighbours": "5 Co at a mean 2.33 Å and 3 Si at a mean 2.63 Å", "Voronoi_volume_A3": 14.7}, "guest_to_neighbours_A": {"Co": [2.22, 2.25, 2.29, 2.32, 2.51], "Si": [2.77, 2.81, 2.84]}, "guest_Voronoi_volume_A3": 15.2, "largest_move_of_the_host_A": 0.09, "guest_Bader_charge_e": -0.69, "segregation_energy_eV": -2.35}}, {"form": "in place of Si, 1.6 Å from the plane", "such_places_per_nm2": 1.31, "r²SCAN+rVV10": {"site_without_the_guest": {"neighbours": "5 Co at a mean 2.33 Å and 3 Si at a mean 2.63 Å", "Voronoi_volume_A3": 14.6}, "guest_to_neighbours_A": {"Co": [2.22, 2.24, 2.29, 2.32, 2.51], "Si": [2.78, 2.79, 2.87]}, "guest_Voronoi_volume_A3": 15.2, "largest_move_of_the_host_A": 0.11, "guest_Bader_charge_e": -0.69, "segregation_energy_eV": -2.34}}, {"form": "in place of Si, 1.1 Å from the plane", "such_places_per_nm2": 1.31, "r²SCAN+rVV10": {"site_without_the_guest": {"neighbours": "6 Co at a mean 2.36 Å and 5 Si at a mean 2.74 Å", "Voronoi_volume_A3": 13.3}, "guest_off_that_site_A": 1.18, "guest_to_neighbours_A": {"Co": [2.23, 2.23, 2.25], "Si": [2.26], "C": [2.99, 3.13, 3.15, 3.39, 3.41, 3.5, 3.51]}, "guest_Voronoi_volume_A3": 16.1, "largest_move_of_the_host_A": 0.19, "guest_Bader_charge_e": -0.91, "segregation_energy_eV": -1.64}}, {"form": "in place of Si, 1.1 Å from the plane", "such_places_per_nm2": 1.31, "r²SCAN+rVV10": {"site_without_the_guest": {"neighbours": "6 Co at a mean 2.36 Å and 5 Si at a mean 2.74 Å", "Voronoi_volume_A3": 13.2}, "guest_off_that_site_A": 1.18, "guest_to_neighbours_A": {"Co": [2.23, 2.23, 2.25], "Si": [2.26], "C": [3.01, 3.12, 3.13, 3.35, 3.37, 3.49, 3.59]}, "guest_Voronoi_volume_A3": 16.1, "largest_move_of_the_host_A": 0.22, "guest_Bader_charge_e": -0.91, "segregation_energy_eV": -1.64}}, {"form": "in place of Si, 3.7 Å from the plane (the tightest site)", "such_places_per_nm2": 1.31, "r²SCAN+rVV10": {"site_without_the_guest": {"neighbours": "7 Co at a mean 2.33 Å and 6 Si at a mean 2.71 Å", "Voronoi_volume_A3": 10.4}, "guest_to_neighbours_A": {"Co": [2.15, 2.19, 2.23, 2.26, 2.27, 2.35, 2.44], "Si": [2.69, 2.77, 2.78, 2.81, 2.84, 2.92]}, "guest_Voronoi_volume_A3": 10.1, "largest_move_of_the_host_A": 0.15, "guest_Bader_charge_e": -0.67, "segregation_energy_eV": -0.27}}], "lowest_form": {"segregation_energy_eV": {"r²SCAN+rVV10": -2.37, "rev-vdW-DF2": -2.12, "RPBE+D4": -2.25}, "agreement": "The methods agree on the sign. In r²SCAN+rVV10, rev-vdW-DF2 and RPBE+D4 the interface binds the guest. They span 0.25 eV, or 11% of the largest."}, "cohesion": {"method": "The cell is parted between its two materials by 13 Å of vacuum, with a dipole correction, and relaxed. The change in the work of separation is the guest's energy on the faces less that in its lowest form at the interface (Rice and Wang's measure), so a positive one strengthens it and a negative one embrittles it. This is ideal brittle parting, with no plasticity, and it matters only as far as the guest gathers there. r²SCAN+rVV10 relaxed 3 of the potential's forms on the faces. The two materials stay joined at the cell's second interface.", "lab_check": "This sort missed its lab check, of the sign of a guest's effect on adhesion. With the guest in the lowest form that counted on either face, r²SCAN (in some cases r²SCAN+rVV10) had the right sign in 12 of 13 cases where it lowers a measured adhesion, and in 6 of 11 where it raises one (3 of 11 before we found values on oxides' faces unsound, and stopped counting them). With the guest kept on the wire's face those were 9 of 13 and 9 of 11. Most of the measurements are loose, and a bare face can be far more reactive than a real one.", "doubts": ["Some of these results are doubtful; see the notes after them."], "with_the_guest_on_the_face_of_the_wire": {"form": "in place of Si, 0.2 Å beyond the outermost plane of the face of CoSi", "r²SCAN+rVV10": {"site_without_the_guest": {"neighbours": "5 Co at a mean 2.35 Å and 3 Si at a mean 2.65 Å"}, "guest_to_neighbours_A": {"Co": [2.19, 2.25, 2.32, 2.39, 2.62], "Si": [2.87, 2.88, 2.95]}, "largest_move_of_the_host_A": 0.13, "guest_Bader_charge_e": -0.69, "change_in_work_function_eV": -0.11, "segregation_energy_eV": -2.43}, "change_in_work_of_separation_eV_per_guest": {"r²SCAN+rVV10": -0.06, "rev-vdW-DF2": -0.01, "RPBE+D4": -0.06}, "at_this_coverage": {"r²SCAN+rVV10": {"J_m2": -0.01, "percent_of_the_clean_work": -2.9}}, "agreement": "In r²SCAN+rVV10 and RPBE+D4 it lowers the work of this parting, which may not be the easiest. In rev-vdW-DF2 the value is within 0.05 eV of zero. They span 0.05 eV, or 83% of the largest."}, "with_the_guest_on_the_face_of_the_other_material": "No form there counted, so there's no value, though that parting may be the easier one.", "notes_on_the_results": {"doubts": ["In r²SCAN+rVV10 and RPBE+D4, on the faces, the cell without the guest is magnetic, which may be an artefact."]}}, "structure": {"about": "The lowest form at the interface, relaxed in r²SCAN+rVV10, in Å, from the guest outwards. The interface is normal to z.", "cell": [[8.749, 0.0, 0.0], [0.0, 8.749, 0.0], [1.906, 1.47, 21.306]], "atoms": "S 0.00 0.00 0.00; Co 2.01 -0.07 -0.94; Co 0.71 2.12 -0.18; Co -0.19 0.80 -2.14; Co 0.66 -2.23 -0.18; Co -2.33 -0.09 -0.95; Si 0.70 -1.41 -2.29; Si -1.53 2.22 -0.76; Si -1.54 -2.27 -0.79; C 0.75 -0.45 3.10; C 0.35 0.90 3.10; C -0.23 -1.43 3.08; C -1.00 1.30 3.09; C -1.58 -1.04 3.06; C -1.98 0.32 3.06; Co -1.45 -1.34 -3.11; Si 2.90 2.18 -0.73; Si 2.87 -2.22 -0.74; Si 2.05 0.80 -3.05; Si 0.68 2.99 -2.25; C 2.10 -0.85 3.08; C 1.33 1.88 3.08; Si -2.32 0.81 -3.04; C 0.17 -2.79 3.07; Co -0.19 -3.54 -2.25; Co -3.68 2.10 -0.13; Si 4.26 -0.09 -0.13; C -1.40 2.65 3.08; Si -0.12 4.30 -0.14; C 2.69 1.48 3.07; Co -3.70 -2.28 -0.14; C 3.08 0.13 3.07; Si -0.14 -0.02 -4.43; C -2.56 -2.02 3.04; Co 2.92 -1.34 -3.12; C 2.50 -2.20 3.07; Si -3.69 -1.38 -2.24; C 0.94 3.23 3.08; C -3.33 0.71 3.05; Co -1.45 3.03 -3.11; C 1.52 -3.18 3.07; C -0.42 3.63 3.09; Co 0.72 2.11 -4.38; C -0.81 -3.77 3.07; Co 2.03 -4.42 -0.95; Co 0.73 -2.26 -4.41; C -2.17 -3.37 3.06; Co -2.36 -4.43 -0.97; C -2.75 3.05 3.06; Si 2.05 -3.57 -3.07; Co -4.57 0.83 -2.23; C -3.92 -1.62 3.05; C -3.73 2.07 3.03; Co 2.92 3.04 -3.11; Si -3.70 2.98 -2.25; Si -2.33 -3.57 -3.07; C 3.66 2.46 3.05; C 4.44 -0.27 3.06; C 1.92 4.21 3.07; C 3.85 -2.60 3.07; Co 1.99 -0.07 -5.30; Co -2.38 -0.07 -5.29; Si -1.51 2.16 -5.25; C 3.27 3.82 3.07; Si -1.51 -2.21 -5.26; Co 4.17 -3.53 -2.24; Si 4.24 4.28 -0.13; Co -3.65 2.12 -4.39; Co -3.65 -2.25 -4.40; C -3.14 4.40 3.07; Si -0.15 -4.40 -4.45; Si -4.51 -0.02 -4.44; Si 2.87 2.16 -5.25; Si 2.87 -2.21 -5.26; C -0.59 0.02 6.39; C 0.77 -0.38 6.39; C 4.25 -3.95 3.07; C -0.98 1.37 6.37; Co -0.19 0.84 -6.58; C -1.56 -0.96 6.37; C 1.75 0.60 6.38; C 1.17 -1.73 6.39; C 0.00 2.35 6.36; C 1.35 1.96 6.37; Si 0.68 -1.39 -6.63; C -1.17 -2.32 6.38; C 0.19 -2.71 6.40; C -2.33 1.77 6.37; C -2.92 -0.57 6.37; C 3.10 0.20 6.36; C 2.52 -2.13 6.38; Co 2.00 -4.45 -5.30; C -3.31 0.79 6.38; Si 0.68 2.98 -6.63; Co -2.38 -4.45 -5.30; C 3.50 -1.15 6.35; C -0.40 3.70 6.38; C 2.33 2.93 6.38; Co -0.19 -3.53 -6.58; C -2.15 -3.29 6.37; C -2.73 3.12 6.36; C 4.08 1.18 6.37; Si -4.52 -4.40 -4.44; Si -3.69 -1.39 -6.63; Co -1.46 -1.35 -7.49; Si 2.05 0.80 -7.44; C -1.75 4.10 6.37; C 3.68 2.54 6.37; C -3.50 -2.90 6.36; Si -2.33 0.80 -7.44; C 2.91 -3.48 6.39; C 1.94 4.29 6.41; C 0.58 4.68 6.42; Co -4.56 0.84 -6.58; C 4.85 -1.55 6.35; Co 2.91 -1.35 -7.48; Si -3.70 2.98 -6.63; Co -1.46 3.03 -7.48; Si 2.05 -3.58 -7.44; Si -2.33 -3.58 -7.44; Co 2.91 3.03 -7.48; C 4.27 -3.88 6.38; C 4.67 3.52 6.38; Co -4.56 -3.53 -6.58; Si -0.14 -0.03 -8.82; Co 0.74 2.12 -8.77; Co 0.74 -2.26 -8.77; Co 0.41 0.15 9.56; Co -3.63 2.12 -8.77; Co -3.63 -2.26 -8.77; Si -0.40 -2.02 9.57; Co 1.99 -0.05 -9.64; Si -0.40 2.35 9.57; Si -0.14 -4.41 -8.82; Si -4.51 -0.03 -8.82; Co -2.38 -0.06 -9.64; Si -1.50 2.17 -9.64; Si -1.50 -2.20 -9.64; Si 2.88 2.18 -9.63; Si 2.88 -2.20 -9.63; Si -1.78 0.10 10.16; Si 2.60 0.10 10.16; Si 3.97 -2.00 9.57; Co 0.41 4.53 9.56; Si 3.97 2.37 9.57; Co 4.79 0.17 9.58; Co 1.76 -2.05 10.38; Co 1.76 2.32 10.38; Co 1.99 -4.43 -9.64; Si -4.51 -4.41 -8.82; Co -2.38 -4.44 -9.64; Co -2.62 -2.05 10.38; Co -2.61 2.33 10.38; Si -1.78 4.48 10.14; Si 2.59 4.48 10.15; Co 4.78 4.55 9.57"}, "notes_on_the_results": {"doubts": ["r²SCAN gives CoSi moments here that are probably that functional's error, and which have moved its values at such interfaces by up to about 30%. So the other methods are the better guide.", "In r²SCAN+rVV10, at the interface, the final single point has forces of up to 0.42 eV/Å, so the form may lie somewhat lower.", "In r²SCAN+rVV10, at the interface, the cell without the guest is magnetic, which may be an artefact."]}, "run_times": ["r²SCAN+rVV10 stresses of the perfect crystal, for its lattice, in the DFT code (8 atoms): 21 s on 16 vCPUs (AMD EPYC).", "relaxations with the learned potential PET-MAD, which propose the guest's sites, 3 runs (128 to 156 atoms): 100 to 531 s each on 16 vCPUs (AMD EPYC, Intel Xeon).", "r²SCAN+rVV10 relaxation, 11 runs (128 to 156 atoms): 109 to 1,340 s each on 8 vCPUs (AMD EPYC, Intel Xeon).", "r²SCAN+rVV10 single point, with a search for lower electronic states, in the DFT code, 3 runs (128 to 156 atoms): 34 to 123 s each on one H200.", "r²SCAN+rVV10 single point, with a search for lower electronic states, in the DFT code, 8 runs (128 to 156 atoms): 394 to 3,645 s each on 16 vCPUs (AMD EPYC, Intel Xeon).", "rev-vdW-DF2 stresses of the perfect crystal, for its lattice, in the DFT code (8 atoms): 12 s on 16 vCPUs (AMD EPYC).", "rev-vdW-DF2 single point, with a search for lower electronic states, in the DFT code, 3 runs (128 to 156 atoms): 644 to 1,013 s each on 16 vCPUs (AMD EPYC, Intel Xeon).", "rev-vdW-DF2 single point, with a search for lower electronic states, in the DFT code (128 atoms): 22 s on one H100.", "RPBE+D4 stresses of the perfect crystal, for its lattice, in the DFT code (8 atoms): 8 s on 16 vCPUs (AMD EPYC).", "RPBE+D4 single point, with a search for lower electronic states, in the DFT code, 3 runs (128 to 156 atoms): 163 to 5,365 s each on 16 vCPUs (AMD EPYC, Intel Xeon).", "RPBE+D4 single point, with a search for lower electronic states, in the DFT code, 2 runs (128 to 156 atoms): 18 to 23 s each on one H200.", "rev-vdW-DF2 single point, with a search for lower electronic states, in the DFT code, 2 runs (156 atoms): 22 to 27 s each on one H200.", "r²SCAN+rVV10 relaxation (156 atoms): 47 s on one H200.", "r²SCAN+rVV10 relaxation, 4 runs (156 atoms): 367 to 1,610 s each on 16 vCPUs (AMD EPYC, Intel Xeon).", "r²SCAN+rVV10 single point, with a search for lower electronic states, in the DFT code (156 atoms): 1,993 s on 32 vCPUs (Intel Xeon).", "RPBE+D4 single point, with a search for lower electronic states, in the DFT code (156 atoms): 40 s on one H100."]}